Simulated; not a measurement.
{"formula": "Ba6PdAs2N", "space_group": "P2_1/c", "property": "orbital make-up of the electronic states", "method": {"name": "r²SCAN+rVV10, with Löwdin's projections of the states", "program": "our DFT code", "known_error": "In our tests on 61 crystals, our DFT code and VASP agreed within 0.05 eV on a centre and 1 point on a share nine times in ten, but another choice of orbitals often changes a share by 10 to 60% of itself, and typically moves a centre by 0.1 eV, or by 0.3 for an early metal's d and 0.7 for a metal's p."}, "notes": ["Our DFT code projects the states on free atoms' orbitals, made orthogonal by Löwdin's method, and our own script averages over energy, so counts and shares are approximate.", "A shell's centre is the mean energy of the middle 80% of its filled states, over all its element's atoms, and its marks are the means around their 10% and 90% points. Its count includes its share of the bonds, so a formally empty shell has one too.", "What a shell has below the lowest energy that is counted, as in the 2s bands of N, O and F, is left out, so its count can be short.", "Energies are from the Fermi level, and states are counted down to −12 eV, or −17 for Ba 5p and As 4s. A shell may have gaps between its marks, so its centre is a mean and needn't be a level. Weight in a distant band can pull a mark far out, and the centre too.", "Densities of states are of both spins, and are converged to about 5%, except beside narrow peaks and in dips. Those at the Fermi level are averaged over about 0.1 eV, so beside a steep edge they take in its tail.", "The rest of the states lies in shells that aren't named, such as most elements' outer s, or in no orbital, as between the atoms. Most metals' empty p shells aren't projected on, so their neighbours' counts and shares take in part of that weight.", "The empty d shell of Ba is projected on for the shares, and not for the counts.", "The d shell of Ba is wide enough to take in part of the neighbours' states, so its weight at the Fermi level can be too high.", "These states are calculated without spin–orbit coupling, which would split Ba 5p."], "caution": "The crystal's structure or ground state is in some doubt; see the notes after the results.", "values": {"filled_shells": {"Ba 5p": {"electrons_per_atom": 6.0, "centre_eV": -14.2, "lower_mark_eV": -14.7, "upper_mark_eV": -13.6}, "Pd 4d": {"electrons_per_atom": 9.7, "centre_eV": -3.04, "lower_mark_eV": -3.2, "upper_mark_eV": -2.7}, "As 4s": {"electrons_per_atom": 1.8, "centre_eV": -10.04, "lower_mark_eV": -10.9, "upper_mark_eV": -9.9}, "As 4p": {"electrons_per_atom": 4.8, "centre_eV": -2.08, "lower_mark_eV": -2.8, "upper_mark_eV": -1.6}, "N 2p": {"electrons_per_atom": 4.7, "centre_eV": -1.96, "lower_mark_eV": -2.7, "upper_mark_eV": -1.4}}, "states_at_the_fermi_level_per_eV_per_atom": 0.082, "mean_states_per_eV_per_atom_in_ranges_from_the_fermi_level": {"−1.5 to 0 eV": 0.19, "−0.3 to 0 eV": 0.22, "0 to 0.3 eV": 0.42, "0 to 1.5 eV": 0.91}, "shares_at_the_fermi_level_percent": {"Ba 5d": 66, "As 4p": 5, "N 2p": 3, "Pd 4d": 1, "As 4s": 1, "the rest": 23}, "states_at_the_fermi_level_per_eV_per_atom_of_its_element": {"Ba 5d": 0.091, "Pd 4d": 0.01, "As 4s": 0.004, "As 4p": 0.021, "N 2p": 0.027}}, "structure": {"cell": {"a": 7.555, "b": 8.401, "c": 13.143, "beta": 124.44}, "sites": [["Ba", "4e", 0.1415, 0.1718, 0.44], ["Ba", "4e", 0.2735, 0.7042, 0.4378], ["Ba", "4e", 0.3952, 0.0486, 0.2683], ["Pd", "2a", 0, 0, 0], ["As", "4e", 0.2093, 0.0915, 0.7499], ["N", "2d", 0.5, 0, 0.5]], "relaxed_in": "r²SCAN+rVV10", "starting_structure": "a calculated one from the Alexandria database"}, "ground_state": {"method": "r²SCAN+rVV10", "program": "our DFT code", "energy_above_hull_meV_per_atom": 71, "magnetic_order": "ferromagnetic"}, "notes_on_the_results": {"notes": ["Within 1.5 eV of the Fermi level the density of states, per eV and atom and averaged over about 0.1 eV, is highest (1.15) at +0.65 eV. Unaveraged, it is under 0.002, as in a gap or a very light band, from about −0.97 to −0.47 eV.", "The remaining notes are on the crystal's structure and ground state.", "DFT often gives a metal weak moments that the real one lacks, so this one's may not be real.", "The ground state's bands, in r²SCAN+rVV10, touch or overlap only slightly, and that functional can close a real gap."]}, "run_times": {"this_property": ["Our DFT code, r²SCAN+rVV10 single point with density of states, 2 runs (20 atoms, 100 k-points, 432-point k-mesh for the density of states, spin-polarised): 5.3 to 8.5 min each on 16 vCPUs.", "Of these, the runs added for the analysis of the shells (methods run: r²SCAN+rVV10) used 85 vCPU-minutes.", "Of these, the runs added for the analysis of the Fermi level (methods run: r²SCAN+rVV10) used 2.3 vCPU-hours.", "A calculation may also rest on runs that weren't added for it."]}}